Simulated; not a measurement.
{"step": "Ru(cyclo[C(CHCH3)CHCHCHCHCH])(CH2CHCHCH2)* → Ru(CH2CHCHCH2)* + cyclo[C(CHCH3)CHCHCHCHCH]*", "face": "Ru(0001)", "about": "Part of a network of reactions for the thermal atomic layer deposition of Ru on itself. The slab was cut from the crystal at rev-vdW-DF2's lattice (a = 2.711, c = 4.276 Å), and is 6.4 Å thick, with its lowest 50% of atoms held. In rev-vdW-DF2's tests of this slab with Cl, CO and an adatom, a finer k-mesh than the energies' moved an energy of adsorption by up to 0.01 eV (0.5%), a wider cell (where the site was the same) by 0.01 eV (0.6%), and more held layers by 0.07 eV (3.3%), where the percentages are of those energies' mean size.", "method": "Plane-wave PAW DFT in our DFT code. rev-vdW-DF2 made the structures and vibrations, from starts that learned potentials proposed, and r²SCAN+rVV10, optB88-vdW and RPBE are single points on those structures. optB88-vdW is close kin to rev-vdW-DF2, so their agreement shows little, and RPBE has no dispersion, so it binds large fragments too weakly. A star marks what is adsorbed. Each fragment is alone in its cell on a clean face, where a film that grows is crowded and rough. Energies are electronic, with no zero-point energy unless they say so. The slab is Ru100, with its lowest 50 atoms held, in a cell of 1.59 nm² by 25 Å, with a dipole correction. Its k-mesh is 2×2 shifted for structures and 3×3 shifted for energies, which are extrapolated from a Gaussian smearing of 0.2 eV. Each energy had a search for lower electronic states. rev-vdW-DF2's also tested for a magnet, and the other methods have spin only where it found one. Wavenumbers are with the slab held still, so by the reduced mass the stretch of a bond to one of its atoms is too low, by up to about half where that atom is much the lighter. Reactants and products are each at their lowest found, and apart, from runs that aren't among those timed here. Atoms count as bonded within 1.22 times the sum of their covalent radii plus 0.1 Å, and hollows of different stacking aren't told apart.", "search": "The learned potential PET-MAD began 32 scans, and refined the lowest, which it also tried at 24 other places. Another learned potential climbed from 32 copies of the lowest tops. DFT tried 2 of the lowest paths, and a lower one may exist. Moves between sites and conformers are taken to be faster than the step. One calculator jumped between all these structures, which is the likely cause of any warning on its trajectory's energy.", "known_errors": ["Against 15 barriers of small molecules on Ru, Rh, Ir and NiAl, derived from measurements (three are those of functionals that match molecular beams, one of them RPBE), the mean absolute error was 0.41 eV (46% of the mean size) in rev-vdW-DF2, 0.50 (55%) in r²SCAN+rVV10, 0.35 (39%) in optB88-vdW and 0.16 (18%) in RPBE. On average rev-vdW-DF2 put the 7 from the gas 0.56 eV (77%) too low, the 5 splittings on the surface 0.29 eV (31%) too low and the 3 recombinations 0.28 eV (22%) too high. In rev-vdW-DF2, 29 differences between them of over 0.2 eV (0.87 on average) were 58% off, and 86% had the right sign. So rev-vdW-DF2 missed our pass mark (0.2 eV and 25%, with differences under 50% off and 85% right in sign). RPBE met it. Trends between faces are barely tested. No measured case had a halogen, a precursor or a large ligand, or was on Mo or a silicide.", "In all 26 whole reactions that were checked against tabulated enthalpies (of metal halides, carbonyls and RuO₄), all four methods put the way from the gaseous precursor to the film too far uphill, by a mean 1.6 to 1.9 eV a molecule (47% to 57% of the mean size). Their spread doesn't show this error, and how it's shared among the steps is unknown.", "A random 162 steps were searched again on PET-MAD alone, about three times as hard and from another seed. In rev-vdW-DF2 its top was over 0.1 eV lower (about 14% of a typical barrier) in 24, and that much higher in 11. Only 10 of the lower ones were converged saddles that lead to the products, and those were at most 0.5 eV lower.", "As a test of the program alone, VASP made r²SCAN+rVV10 single points on the same structures for 1099 steps of smaller fragments without spin. Its barriers differed from our DFT code's by a mean 0.004 eV (0.6% of their mean size), and by at most 0.03."], "outcome": "The top is a saddle that was converged on DFT's forces, with a negative curvature along its mode. DFT relaxations from its two sides gave the structures before and after it. Those could stop at 0.05 eV/Å, so either may be a shelf and no true minimum.", "top_above_the_reactants_eV": {"rev-vdW-DF2": 0.44, "r²SCAN+rVV10": 0.44, "optB88-vdW": 0.42, "RPBE": 0.35, "range": "0.09 eV, 22% of their mean size (0.02 eV without RPBE)"}, "reaction_energy_eV": {"rev-vdW-DF2": -0.41, "r²SCAN+rVV10": -0.47, "optB88-vdW": -0.39, "RPBE": -0.73, "range": "0.34 eV, 68% of their mean size (0.08 eV without RPBE)", "signs": "agree"}, "rates": {"about": "By transition-state theory, at kT/h over the highest in free energy of the top and the two sides, with no tunnelling, diffusion or count of equivalent paths. Where two fragments meet, a constant is per site, and is to be multiplied by both coverages. The adsorbate's atoms vibrate harmonically on a rigid slab, with imaginary modes and those under 50 cm⁻¹ raised to that, which understates the entropy of what is loosely bound.", "°C": [200, 300, 400], "forward": {"rev-vdW-DF2_zero_point_change_to_the_top_eV": 0.01, "rev-vdW-DF2_prefactor_over_the_top_at_300_°C_per_s": "1.1e+13", "log10_rate_constant_per_s": {"rev-vdW-DF2": [8.2, 9.1, 9.7], "r²SCAN+rVV10": [8.2, 9.0, 9.7], "optB88-vdW": [8.5, 9.3, 9.9], "RPBE": [9.2, 9.9, 10.4], "range": [1.0, 0.9, 0.7], "range_without_RPBE": [0.3, 0.3, 0.2]}}, "backward": {"rev-vdW-DF2_zero_point_change_to_the_top_eV": -0.02, "rev-vdW-DF2_prefactor_over_the_top_at_300_°C_per_s": "1.1e+13", "log10_rate_constant_per_s": {"rev-vdW-DF2": [4.2, 5.8, 6.9], "r²SCAN+rVV10": [3.5, 5.2, 6.4], "optB88-vdW": [4.7, 6.2, 7.2], "RPBE": [1.8, 3.8, 5.2], "range": [2.9, 2.4, 2.0], "range_without_RPBE": [1.2, 1.0, 0.8]}}}, "in_rev-vdW-DF2": {"apart": {"Ru(cyclo[C(CHCH3)CHCHCHCHCH])(CH2CHCHCH2)*": "Ru to 4 Ru; C to 1 Ru (×9); C to 2 Ru", "Ru(CH2CHCHCH2)*": "Ru to 3 Ru; C to 3 Ru", "cyclo[C(CHCH3)CHCHCHCHCH]*": "C to 1 Ru (×6)"}, "along_the_path": {"before": {"eV_against_the_top_on_the_structures_mesh": -0.2, "parting_Ru1–C16_Å": 2.23, "bonded": "Ru to 4 Ru; C to 1 Ru (×9); C to 2 Ru"}, "top": {"eV_against_the_top_on_the_structures_mesh": 0.0, "parting_Ru1–C16_Å": 2.99, "bonded": "Ru to 3 Ru; C to 1 Ru (×8); C to 2 Ru"}, "after": {"eV_against_the_top_on_the_structures_mesh": -0.05, "parting_Ru1–C16_Å": 3.37, "bonded": "Ru to 3 Ru; C to 1 Ru (×8)"}}, "at_the_top": {"bonds_to_the_slab_Å": {"Ru1–Ru(s)": [2.33, 2.42, 2.55], "C2–Ru(s)": [2.14], "C5–Ru(s)": [2.42, 2.46], "C7–Ru(s)": [2.48], "C16–Ru(s)": [2.25], "C19–Ru(s)": [2.16], "C21–Ru(s)": [2.47], "C23–Ru(s)": [2.18], "C25–Ru(s)": [2.36], "C27–Ru(s)": [2.16]}, "own_bonds_Å": {"C2–C5": 1.46, "Ru1–C7": 2.32, "C5–C7": 1.48, "Ru1–C9": 2.11, "C7–C9": 1.44, "C12–C16": 1.52, "C16–C18": 1.44, "C18–C19": 1.46, "C19–C21": 1.45, "C21–C23": 1.43, "C23–C25": 1.46, "C18–C27": 1.46, "C25–C27": 1.43}, "bader_charge_e": -0.73, "bader_charges_e": {"Ru1": 0.21, "C2": -0.15, "C5": -0.15, "C7": -0.12, "C9": -0.17, "C12": 0.02, "C16": -0.13, "C18": -0.06, "C19": -0.12, "C21": -0.1, "C23": -0.1, "C25": -0.12, "C27": -0.11}, "work_function_eV": {"clean": 5.29, "with_it": 4.07}, "d_band_centre_of_the_bonded_atoms_when_clean_eV": -1.46, "largest_move_of_a_slab_atom_Å": 0.21, "wavenumbers_cm-1": "6 59 63 76 89 97 111 163 182 192 211 217 262 271 274 284 293 348 416 422 439 458 485 492 503 521 556 624 636 656 711 749 768 781 816 832 845 848 853 858 905 909 927 940 963 971 990 1009 1051 1091 1100 1117 1142 1155 1182 1236 1251 1311 1338 1350 1355 1359 1378 1386 1398 1405 1408 1415 1433 2843 2858 2910 2928 2934 2971 2976 2981 2992 3016 3043 3048 3063 3068 3072", "structure_Å": "Ru1 0.00 0.00 1.75; C2 1.30 4.49 2.20; H3 0.92 5.47 2.51; H4 2.23 4.20 2.70; C5 0.29 3.45 2.05; H6 -0.76 3.77 2.23; C7 0.61 2.10 2.53; H8 1.69 1.96 2.66; C9 -0.23 1.30 3.39; H10 -1.27 1.61 3.53; H11 0.24 0.84 4.27; C12 1.56 -2.43 3.09; H13 1.62 -2.83 4.13; H14 2.48 -2.73 2.56; H15 1.60 -1.33 3.16; C16 0.29 -2.90 2.40; H17 -0.62 -2.44 2.81; C18 0.12 -4.32 2.19; C19 1.26 -5.23 2.17; H20 2.20 -4.89 2.60; C21 1.03 -6.66 2.15; H22 1.86 -7.30 2.46; C23 -0.29 -7.22 2.17; H24 -0.44 -8.20 2.61; C25 -1.41 -6.30 2.10; H26 -2.40 -6.69 2.39; C27 -1.22 -4.88 2.19; H28 -2.03 -4.25 2.58; Ru(s) 1.62 -0.49 0.01; Ru(s) 0.08 1.95 0.11; Ru(s) -1.49 -0.49 0.02; Ru(s) 1.41 4.26 0.07; Ru(s) 0.11 -2.74 0.16; Ru(s) 1.46 -5.14 0.01; Ru(s) 0.08 -7.51 0.04; Ru(s) -1.35 -5.13 0.05"}}, "notes": ["Whatever has over nine atoms other than H is in a wider cell than the rest. Each energy is taken against its own cell's clean slab."], "doubts": ["Some of these results are doubtful; see the notes after them."], "notes_on_the_results": {"doubts": ["Ru(cyclo[C(CHCH3)CHCHCHCHCH])(CH2CHCHCH2)* has a ring that lies on the slab, and holds its Ru by only one carbon, so it's well on the way to splitting.", "On a rigid slab the saddle has no imaginary mode, so its lowest one is left out of the rates."]}, "run_times": ["a search for a fragment's poses with the learned potential PET-MAD (128 atoms): 1,311 s on 16 vCPUs (AMD EPYC).", "a search for a step's saddles with the learned potential PET-MAD (128 atoms): 2,505 s on 16 vCPUs (AMD EPYC).", "rev-vdW-DF2 search for a saddle and its ends in our DFT code, with the learned potential PET-MAD choosing the steps (128 atoms): 2,080 s on 16 vCPUs (AMD EPYC).", "rev-vdW-DF2 relaxation of a slab in our DFT code (100 atoms): 82 s on 16 vCPUs (AMD EPYC).", "rev-vdW-DF2 single point on a slab in our DFT code, with a search for lower electronic states, 3 runs (100 to 128 atoms): 47 to 1,035 s each on 16 vCPUs (AMD EPYC).", "r²SCAN+rVV10 single point on a slab in our DFT code, with a search for lower electronic states, 2 runs (100 to 128 atoms): 266 to 474 s each on 16 vCPUs (AMD EPYC).", "optB88-vdW single point on a slab in our DFT code, with a search for lower electronic states, 2 runs (100 to 128 atoms): 78 to 198 s each on 16 vCPUs (AMD EPYC).", "RPBE single point on a slab in our DFT code, with a search for lower electronic states, 2 runs (100 to 128 atoms): 54 to 149 s each on 16 vCPUs (AMD EPYC).", "searches for saddles and their ends with a learned potential, and not DFT (128 atoms): 30 s on one shared H100.", "rev-vdW-DF2 force constants of an adsorbate by finite differences in our DFT code, 5 runs (128 atoms): 1,615 to 2,008 s each on 16 vCPUs (AMD EPYC)."]}